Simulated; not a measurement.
{"formula": "Ni6ZnAl", "space_group": "P-6m2", "property": "relaxed structure and formation energy", "method": {"name": "r²SCAN", "program": "dft", "known_error": "On magnetic metals in our tests, it missed measured formation enthalpies by 0.08 eV per atom and volumes by 2% on average. Its competing phases and elements may have used any of our builds. Put on one zero, their energies agreed within 0.13 meV per atom in nine of ten, but about one magnetic run in fifty ended in another state."}, "notes": ["A learned potential took the relaxation's first steps, and DFT finished it. No distortion of lower symmetry was looked for, except any that an order of spins or orbitals brings, so the crystal may be unstable against one.", "The hull is built from a list of measured and predicted phases of these elements, in the same method. Most of those were relaxed by a learned potential and then loosely by DFT, which in a few left the potential's cell as it was.", "In our tests the cohesive energies of 22 transition metals missed by 0.4 eV per atom on average, and a compound carries its elements' errors in proportion.", "The states at the Fermi level are averaged over about 0.1 eV.", "A label such as Ni1 counts that element's sites, in the structure's order.", "The formation energy is relative to ferromagnetic fcc Ni, hcp Zn and fcc Al.", "r²SCAN can give a metal moments that are too large, or that the real one lacks, and can choose the wrong order."], "structure": {"cell": {"a": 5.014, "c": 4.049}, "sites": [["Ni", "3j", 0.5028, 0.4972, 0], ["Ni", "3k", 0.8311, 0.1689, 0.5], ["Zn", "1a", 0, 0, 0], ["Al", "1d", "1/3", "2/3", 0.5]], "relaxed_in": "r²SCAN", "before_relaxation": {"source": "a calculated one from the Open Quantum Materials Database", "space_group": "P-6m2", "cell": {"a": 5.07, "c": 4.081}, "sites": [["Ni", "3j", 0.5024, 0.4976, 0], ["Ni", "3k", 0.8312, 0.1688, 0.5], ["Zn", "1a", 0, 0, 0], ["Al", "1d", "1/3", "2/3", 0.5]]}}, "values": {"formation_energy_eV_per_atom": -0.251, "energy_above_hull_meV_per_atom": 25, "cohesive_energy_eV_per_atom": 4.37, "band_gap_eV": 0.0, "states_at_fermi_level_per_eV_per_atom": 0.63, "unenhanced_sommerfeld_coefficient_mJ_per_K2_per_mol_of_atoms": 1.47, "density_g_per_cm3": 8.37, "volume_Å3_per_atom": 11.02, "magnetic_order": "ferromagnetic", "kind_of_order_is_decided_in_this_method": true, "net_moment_μB_per_formula_unit": 2.41, "dimensions_of_bonding": 3, "is_polar": false, "nearest_neighbours_Å": {"Ni–Ni": 2.46, "Ni–Al": 2.5, "Ni–Zn": 2.5}, "neighbours": {"Ni1": "8 Ni (2 at 2.46, 4 at 2.48 and 2 at 2.55 Å), 2 Al at 2.50 Å and 2 Zn at 2.51 Å [anticuboctahedron]", "Ni2": "8 Ni (2 at 2.47, 4 at 2.48 and 2 at 2.54 Å), 2 Zn at 2.50 Å and 2 Al at 2.51 Å [anticuboctahedron]", "Zn": "12 Ni (6 at 2.50 and 6 at 2.51 Å) [anticuboctahedron]", "Al": "12 Ni (6 at 2.50 and 6 at 2.51 Å) [anticuboctahedron]"}, "shortest_distances_of_other_pairs_Å": {"Zn–Al": 3.53}, "lowest_mixture_of_other_formulas": [{"formula": "Ni3Al", "space_group": "Pm-3m", "share_of_atoms": 0.5, "formation_energy_eV_per_atom": -0.424, "structure_is_from": "the Materials Project"}, {"formula": "NiZn", "space_group": "P4/mmm", "share_of_atoms": 0.25, "formation_energy_eV_per_atom": -0.254, "structure_is_from": "the Materials Project"}, {"formula": "Ni", "share_of_atoms": 0.25}], "energy_above_that_mixture_meV_per_atom": 25}, "notes_on_the_results": {"notes": ["Another structure of this formula, one from Alexandria in space group P4/mmm, lies 13 meV per atom below the crystal. That structure has a formation energy of −0.264 eV per atom and 11.0 Å³ per atom, and is listed with 8 atoms in its primitive cell. On its own mesh of k-points, that structure's gap is zero in r²SCAN."]}, "run_times": {"relaxation_and_ground_state": ["The learned potential PET-OMat, first guess at the structure, which DFT may not use (8 atoms): 8 s on 4 vCPUs (Intel Xeon).", "r²SCAN single point, 6 runs (8 atoms): from 7 s (640 k-points, light settings) to 68 s (1,200 k-points, spin-polarised) on 4 vCPUs (Intel Xeon), summing to 3.3 min.", "r²SCAN single point, 7 runs (16 atoms, spin-polarised): from 15 s (320 k-points, light settings) to 99 s (384 k-points, light settings) on 16 vCPUs, summing to 5.2 min.", "r²SCAN relaxation, 2 runs (spin-polarised): 25 s (8 atoms, 576 k-points, 5 steps) and 38 s (16 atoms, 210 k-points, 4 steps) on 16 vCPUs (Intel Xeon).", "r²SCAN single point, 2 runs (8 atoms, 640 k-points, spin-polarised, light settings): 3.8 to 7.5 min each on 4 vCPUs (Intel Xeon).", "r²SCAN single point with band energies (8 atoms, 1,200 k-points, bands at 209 k-points, spin-polarised): 27 s on 16 vCPUs (Intel Xeon).", "Together these used 2.8 vCPU-hours."]}}